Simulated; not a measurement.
{"material": "amorphous Ga₂Si₂O₇ on monolayer WSe₂", "family": "amorphous insulators on monolayer channels", "design": {"channel": "WSe2", "host": "Ga", "guest": "Si", "share": 0.5, "nitrogen": 0}, "what": "one periodic stack of amorphous Ga₂Si₂O₇ and monolayer WSe₂, with two interfaces", "formula": "Ga26W12H8O95Se24Si26", "method": "A stack is periodic, with one perfect trigonal prismatic sheet of 12 formula units between the two faces of a film of the insulator. The film was melted and quenched alone by the learned potential PET-MAD, with every mass set to 25 u, and four hydrogens on each face, which extra anions balance (two H₂O in an oxide). Restraints kept it within 21 Å, the anions apart, and each hydrogen on an anion near its face. That potential, with D3's dispersion, laid the sheet on the film and set the stack's height. Then r²SCAN+rVV10 relaxed its atoms for up to about eight steps at Γ, and r²SCAN at one other k-point lined up the sheet and the film's middle by the potentials at their atoms. The insulator's edges are medians over 6 cells of the glass alone, which PET-MAD quenched and r²SCAN relaxed. They are from PBE0 with 1/ε∞ of exact exchange, in one snapshot of PET-MAD's zero-point and 300 K vibrations. The sheet is cut from the 2H crystal, as r²SCAN+rVV10 relaxes that. Its edges are the free sheet's in HSE06, each moved as spin–orbit coupling moves r²SCAN's. The code is our DFT code, but for the crystal, the spin–orbit shifts and the glass's ε∞, which are VASP's.", "check_against_measurements": {"summary": "This method failed its check, against 20 barriers for holes by photoemission on MoS₂ and WS₂ of one or more layers. A change of insulator was 1.31 eV off (root mean square), where 0.5 was allowed and predicting no change gives 1.28. The values were 1.0 eV off, and the worst, one each of TiO₂ and ZnO, 2.5 eV. Three changes of channel on silica were 0.95 eV off, against 0.57. Six conduction edges by internal photoemission were from 0.4 eV too low to 1.4 eV too high. These figures are from before hydrogen was tethered to the anions in the melt. The channel's gap, which the barrier for electrons subtracts, is unchecked, as are the density, the permittivity and the bonds.", "properties": {}}, "caveats": ["The barriers rest on the dipoles of the film's faces, which the potential and the assumed amount of hydrogen set, and the standard errors leave that out. The potential feels no long-range field, and nothing keeps a film unpolarised. So a stack's barriers are for the film's middle, between faces whose own can differ by 2 eV. An insulator that is grown on a sheet may meet it quite differently, and its screening of the sheet's gap isn't included.", "A stack has a gap if r²SCAN gives it over 0.3 eV at its one k-point. The others are averaged in, and the mean is unsound if they are the majority.", "By our own rule, a cell is partly crystallised if its cations' strongest Bragg peak is over half a perfect crystal's. Glassy ones have 0.15 to 0.4 of it, and some lie between.", "The hybrid's gaps of these glasses can miss those of real films by about 2 eV either way. Silica's is 9.9 eV against a measured 8.9 (Afanas'ev and Stesmans, 2000).", "The quick quench leaves defects in some films, such as molecules of water, or silicon with under four anions."], "against_photoemission": "This very pair wasn't compared. In the check's SiO₂ on multilayer WSe₂, the insulator's conduction edge over the channel's valence edge is 0.41 eV below one group's measured value. This design may miss by another amount.", "this_stack": {"electron_barrier_ev": 0.737, "hole_barrier_ev": 4.338, "r2scan_gap_at_one_k_point_ev": 1.875}, "mean_of_all_stacks": {"electron_barrier_ev": 0.275, "hole_barrier_ev": 4.8, "percent_with_a_gap": 100.0}, "partly_crystallised": false, "strongest_bragg_peak_of_the_cations": 0.213, "closest_pair_across_without_hydrogen": {"atoms": "Se–O", "angstrom": 3.12}, "hydrogens_on_no_anion": 0, "oxygens_with_two_or_more_hydrogens": 1, "silicons_with_under_four_anions": 0, "quench_ps": 13.8, "structure_from_learned_potential": {"lattice_angstrom": [[11.424, 0.0, 0.0], [-5.712, 9.894, 0.0], [0.0, 0.0, 27.932]], "sites_fractional": [["W", 0.1729, 0.6742, 0.0657], ["Se", 0.8402, 0.3418, 0.0065], ["Se", 0.8392, 0.3408, 0.1257], ["W", 0.3396, 0.0085, 0.0651], ["Se", 0.0054, 0.6748, 0.0073], ["Se", 0.0067, 0.6752, 0.1257], ["W", 0.1734, 0.1752, 0.0656], ["Se", 0.8396, 0.842, 0.0067], ["Se", 0.8394, 0.8414, 0.1257], ["W", 0.3398, 0.5078, 0.0657], ["Se", 0.0058, 0.1748, 0.0064], ["Se", 0.0069, 0.1748, 0.1255], ["W", 0.5068, 0.8412, 0.0653], ["Se", 0.1728, 0.5075, 0.0064], ["Se", 0.1737, 0.5085, 0.1255], ["W", 0.5064, 0.3416, 0.0656], ["Se", 0.1722, 0.0079, 0.0059], ["Se", 0.1737, 0.0087, 0.1248], ["W", 0.6733, 0.6746, 0.0657], ["Se", 0.34, 0.3414, 0.0059], ["Se", 0.3397, 0.3415, 0.1253], ["W", 0.8394, 0.0079, 0.0661], ["Se", 0.5069, 0.6747, 0.0059], ["Se", 0.5064, 0.6743, 0.1248], ["W", 0.6732, 0.1751, 0.0657], ["Se", 0.34, 0.8411, 0.006], ["Se", 0.3395, 0.8414, 0.1239], ["W", 0.8392, 0.5075, 0.0663], ["Se", 0.5071, 0.1753, 0.0062], ["Se", 0.5057, 0.1743, 0.1249], ["W", 0.006, 0.8421, 0.066], ["Se", 0.6739, 0.5078, 0.0062], ["Se", 0.6723, 0.5076, 0.1255], ["W", 0.0063, 0.3414, 0.0661], ["Se", 0.6736, 0.0085, 0.0061], ["Se", 0.6722, 0.0079, 0.1252], ["O", 0.6995, 0.4966, 0.8327], ["O", 0.4067, 0.8725, 0.3011], ["Si", 0.5874, 0.6744, 0.732], ["Ga", 0.2795, 0.4308, 0.3254], ["O", 0.1842, 0.9988, 0.6758], ["O", 0.526, 0.3086, 0.4472], ["Ga", 0.4458, 0.3947, 0.4167], ["Ga", 0.1158, 0.2372, 0.402], ["Ga", 0.0647, 0.5821, 0.6758], ["Ga", 0.0739, 0.4479, 0.8186], ["Si", 0.7608, 0.1031, 0.702], ["O", 0.7465, 0.9887, 0.4085], ["O", 0.6182, 0.3464, 0.3573], ["Ga", 0.2498, 0.5795, 0.4221], ["O", 0.8164, 0.3232, 0.4053], ["O", 0.6133, 0.7364, 0.6789], ["O", 0.1656, 0.8131, 0.9086], ["O", 0.6192, 0.0641, 0.2506], ["O", 0.0669, 0.0513, 0.3824], ["O", 0.9073, 0.8557, 0.7232], ["O", 0.5658, 0.1619, 0.8164], ["Ga", 0.6214, 0.0487, 0.4003], ["O", 0.4158, 0.1176, 0.7405], ["Si", 0.6657, 0.6458, 0.5509], ["O", 0.7451, 0.0586, 0.5134], ["O", 0.2962, 0.1631, 0.2327], ["O", 0.0913, 0.5929, 0.4186], ["Si", 0.2801, 0.0738, 0.5574], ["Si", 0.0783, 0.714, 0.3912], ["Ga", 0.8393, 0.0367, 0.4676], ["O", 0.3163, 0.4187, 0.2613], ["O", 0.1265, 0.5013, 0.8883], ["Si", 0.9571, 0.3091, 0.6346], ["O", 0.612, 0.7182, 0.5125], ["O", 0.3708, 0.5366, 0.6556], ["O", 0.6871, 0.0115, 0.6539], ["O", 0.1892, 0.4113, 0.4466], ["Si", 0.2604, 0.0127, 0.2506], ["O", 0.8719, 0.2544, 0.6857], ["O", 0.6278, 0.5518, 0.7328], ["O", 0.0071, 0.4664, 0.6284], ["O", 0.3961, 0.3638, 0.8014], ["Ga", 0.2383, 0.0494, 0.7378], ["O", 0.3867, 0.2171, 0.5805], ["O", 0.6483, 0.3896, 0.6411], ["O", 0.5583, 0.0846, 0.456], ["O", 0.0724, 0.8159, 0.4285], ["Ga", 0.4164, 0.1234, 0.4514], ["O", 0.6416, 0.2805, 0.5333], ["O", 0.1059, 0.758, 0.6563], ["Si", 0.0727, 0.3318, 0.4875], ["Si", 0.2691, 0.9508, 0.8758], ["O", 0.4535, 0.9015, 0.3832], ["Si", 0.4705, 0.9345, 0.2476], ["Ga", 0.8013, 0.4186, 0.8632], ["O", 0.9822, 0.3996, 0.496], ["O", 0.3149, 0.0521, 0.5033], ["Si", 0.0047, 0.7266, 0.8907], ["O", 0.2821, 0.24, 0.4143], ["Ga", 0.001, 0.7779, 0.7063], ["O", 0.9488, 0.6453, 0.3565], ["O", 0.5117, 0.3609, 0.2731], ["O", 0.1902, 0.5652, 0.7091], ["O", 0.8274, 0.7356, 0.5575], ["O", 0.1764, 0.1412, 0.7711], ["Si", 0.2431, 0.304, 0.7785], ["O", 0.4295, 0.6145, 0.7449], ["O", 0.2894, 0.8827, 0.8271], ["O", 0.2507, 0.3669, 0.7254], ["O", 0.1443, 0.6245, 0.7981], ["Ga", 0.72, 0.4689, 0.6959], ["O", 0.8941, 0.3676, 0.8257], ["Si", 0.3444, 0.9301, 0.3492], ["O", 0.4661, 0.8069, 0.2207], ["Si", 0.8706, 0.5652, 0.3093], ["Ga", 0.0674, 0.1766, 0.5826], ["Ga", 0.0097, 0.9324, 0.8498], ["O", 0.9654, 0.6397, 0.2627], ["O", 0.8283, 0.0352, 0.7338], ["Si", 0.2394, 0.9123, 0.6468], ["Ga", 0.6208, 0.1161, 0.5186], ["Ga", 0.9216, 0.4586, 0.4477], ["O", 0.2082, 0.787, 0.3569], ["O", 0.6649, 0.2817, 0.8974], ["O", 0.2909, 0.0113, 0.3092], ["O", 0.6641, 0.147, 0.3448], ["O", 0.4718, 0.7684, 0.6089], ["Si", 0.5055, 0.6655, 0.6347], ["Si", 0.3018, 0.5194, 0.708], ["O", 0.4666, 0.5083, 0.4628], ["O", 0.9282, 0.8108, 0.9006], ["O", 0.9184, 0.9326, 0.4783], ["Ga", 0.757, 0.057, 0.5856], ["Si", 0.5725, 0.1346, 0.8731], ["O", 0.8236, 0.5355, 0.4627], ["O", 0.6832, 0.7881, 0.77], ["Si", 0.5647, 0.174, 0.7587], ["O", 0.3487, 0.0454, 0.3904], ["O", 0.6451, 0.3416, 0.7488], ["Ga", 0.4585, 0.7686, 0.3434], ["Si", 0.5063, 0.6626, 0.4673], ["O", 0.5775, 0.0308, 0.5765], ["O", 0.9063, 0.9616, 0.8114], ["O", 0.7294, 0.5676, 0.3063], ["Ga", 0.5678, 0.3379, 0.5844], ["Ga", 0.5654, 0.4259, 0.784], ["O", 0.5841, 0.7374, 0.4181], ["O", 0.3767, 0.6843, 0.4665], ["Ga", 0.9748, 0.8967, 0.4195], ["O", 0.826, 0.8086, 0.3828], ["O", 0.6312, 0.0322, 0.8817], ["Ga", 0.505, 0.9291, 0.6311], ["O", 0.6218, 0.488, 0.5388], ["O", 0.2618, 0.9466, 0.5901], ["Si", 0.3489, 0.2958, 0.2669], ["Si", 0.7044, 0.8358, 0.3829], ["O", 0.8377, 0.4089, 0.3132], ["O", 0.4188, 0.0529, 0.8964], ["O", 0.3247, 0.5996, 0.3584], ["Ga", 0.2432, 0.112, 0.3633], ["O", 0.906, 0.5857, 0.7052], ["O", 0.1552, 0.3488, 0.8116], ["O", 0.3618, 0.9711, 0.2247], ["Si", 0.8374, 0.9129, 0.7593], ["O", 0.0227, 0.7544, 0.8307], ["O", 0.6447, 0.1094, 0.7331], ["Ga", 0.94, 0.9094, 0.5439], ["O", 0.1038, 0.9122, 0.2392], ["O", 0.1456, 0.8446, 0.7516], ["O", 0.4831, 0.4712, 0.3542], ["O", 0.8938, 0.0147, 0.5804], ["O", 0.5823, 0.6152, 0.5998], ["O", 0.1272, 0.2899, 0.5322], ["O", 0.8591, 0.2369, 0.5898], ["O", 0.634, 0.8282, 0.3319], ["O", 0.929, 0.5666, 0.9007], ["O", 0.0736, 0.2657, 0.6358], ["O", 0.2768, 0.2387, 0.3184], ["O", 0.9879, 0.1959, 0.4509], ["O", 0.1223, 0.0497, 0.5598], ["O", 0.1867, 0.0293, 0.8654], ["Si", 0.5855, 0.4399, 0.3221], ["O", 0.3745, 0.922, 0.6676], ["O", 0.1176, 0.3397, 0.3532], ["Si", 0.1547, 0.7672, 0.7998], ["Ga", 0.6681, 0.4136, 0.4882], ["Si", 0.7399, 0.3085, 0.3558], ["H", 0.0599, 0.8181, 0.2494], ["H", 0.6515, 0.099, 0.2829], ["H", 0.5467, 0.8196, 0.2051], ["H", 0.9345, 0.5938, 0.2324], ["H", 0.7136, 0.0552, 0.865], ["H", 0.2161, 0.5783, 0.8917], ["H", 0.6921, 0.5587, 0.8542], ["H", 0.0626, 0.5301, 0.8996]]}, "structure_after_r2scan": {"lattice_angstrom": [[11.424, 0.0, 0.0], [-5.712, 9.894, 0.0], [0.0, 0.0, 27.932]], "sites_fractional": [["W", 0.2013, 0.7011, 0.0651], ["Se", 0.8677, 0.3676, 0.0059], ["Se", 0.8676, 0.3671, 0.1257], ["W", 0.368, 0.035, 0.0647], ["Se", 0.0323, 0.7005, 0.0068], ["Se", 0.0349, 0.7013, 0.1254], ["W", 0.2014, 0.2012, 0.0655], ["Se", 0.8677, 0.8689, 0.006], ["Se", 0.8681, 0.8682, 0.1259], ["W", 0.3677, 0.5341, 0.0655], ["Se", 0.0343, 0.2011, 0.0059], ["Se", 0.0351, 0.2014, 0.1256], ["W", 0.5352, 0.8683, 0.0648], ["Se", 0.2013, 0.5343, 0.0058], ["Se", 0.2015, 0.5351, 0.1254], ["W", 0.5348, 0.368, 0.0656], ["Se", 0.2003, 0.0344, 0.0053], ["Se", 0.202, 0.0346, 0.1249], ["W", 0.7025, 0.7015, 0.0657], ["Se", 0.368, 0.3676, 0.0057], ["Se", 0.3679, 0.3677, 0.1254], ["W", 0.8677, 0.0346, 0.0659], ["Se", 0.5354, 0.7007, 0.0057], ["Se", 0.5352, 0.7014, 0.1247], ["W", 0.701, 0.201, 0.0656], ["Se", 0.3681, 0.8677, 0.005], ["Se", 0.3681, 0.8685, 0.1237], ["W", 0.8668, 0.5334, 0.066], ["Se", 0.5352, 0.202, 0.0056], ["Se", 0.5337, 0.2006, 0.1253], ["W", 0.0341, 0.8685, 0.0657], ["Se", 0.7017, 0.5346, 0.0057], ["Se", 0.7008, 0.5342, 0.1257], ["W", 0.0346, 0.3679, 0.0657], ["Se", 0.7022, 0.0354, 0.0055], ["Se", 0.7004, 0.034, 0.1254], ["O", 0.6947, 0.4934, 0.8321], ["O", 0.3967, 0.8716, 0.3023], ["Si", 0.5799, 0.6695, 0.7315], ["Ga", 0.2383, 0.4174, 0.3227], ["O", 0.1785, 0.9919, 0.6741], ["O", 0.5256, 0.3047, 0.4456], ["Ga", 0.4462, 0.3943, 0.4163], ["Ga", 0.1087, 0.2315, 0.4045], ["Ga", 0.0528, 0.5722, 0.6767], ["Ga", 0.0725, 0.4487, 0.8165], ["Si", 0.7549, 0.0983, 0.7028], ["O", 0.7322, 0.973, 0.4112], ["O", 0.6115, 0.3253, 0.3507], ["Ga", 0.243, 0.5728, 0.4237], ["O", 0.8074, 0.3156, 0.4061], ["O", 0.6064, 0.732, 0.6783], ["O", 0.1657, 0.8128, 0.9072], ["O", 0.6048, 0.0574, 0.2492], ["O", 0.064, 0.0488, 0.384], ["O", 0.8996, 0.8494, 0.7216], ["O", 0.5529, 0.1635, 0.8155], ["Ga", 0.6109, 0.0359, 0.4011], ["O", 0.4111, 0.1121, 0.7363], ["Si", 0.6582, 0.6367, 0.5522], ["O", 0.7335, 0.0448, 0.5151], ["O", 0.2836, 0.1638, 0.2367], ["O", 0.0872, 0.5892, 0.4204], ["Si", 0.2735, 0.0659, 0.5577], ["Si", 0.0701, 0.7069, 0.3922], ["Ga", 0.8291, 0.0251, 0.4692], ["O", 0.2926, 0.4136, 0.2615], ["O", 0.1138, 0.4814, 0.8872], ["Si", 0.9519, 0.3028, 0.6347], ["O", 0.6037, 0.7083, 0.514], ["O", 0.3592, 0.5432, 0.6538], ["O", 0.6802, 0.007, 0.6545], ["O", 0.1772, 0.4032, 0.4475], ["Si", 0.2495, 0.0126, 0.2521], ["O", 0.865, 0.249, 0.6854], ["O", 0.6193, 0.5461, 0.7319], ["O", 0.0021, 0.4601, 0.6281], ["O", 0.3905, 0.3576, 0.7998], ["Ga", 0.2332, 0.0441, 0.7362], ["O", 0.3806, 0.2082, 0.5814], ["O", 0.6452, 0.3844, 0.6404], ["O", 0.5512, 0.0765, 0.4565], ["O", 0.0623, 0.8082, 0.4293], ["Ga", 0.4133, 0.121, 0.4519], ["O", 0.6344, 0.2728, 0.5326], ["O", 0.0966, 0.7486, 0.6563], ["Si", 0.0615, 0.3233, 0.4888], ["Si", 0.2667, 0.9525, 0.8755], ["O", 0.4409, 0.8911, 0.3843], ["Si", 0.4556, 0.9282, 0.2475], ["Ga", 0.8022, 0.4188, 0.8618], ["O", 0.9702, 0.3905, 0.4967], ["O", 0.3095, 0.0478, 0.5034], ["Si", 0.0047, 0.7233, 0.8905], ["O", 0.2791, 0.2409, 0.4149], ["Ga", 0.9941, 0.7709, 0.707], ["O", 0.9393, 0.6289, 0.3587], ["O", 0.5013, 0.3702, 0.2728], ["O", 0.1737, 0.5488, 0.7109], ["O", 0.8197, 0.7284, 0.5587], ["O", 0.1708, 0.1365, 0.7687], ["Si", 0.2392, 0.2996, 0.7759], ["O", 0.4219, 0.6114, 0.7437], ["O", 0.2877, 0.8891, 0.8256], ["O", 0.2536, 0.3629, 0.7222], ["O", 0.1498, 0.628, 0.7987], ["Ga", 0.7119, 0.4636, 0.6958], ["O", 0.8922, 0.3737, 0.8205], ["Si", 0.3352, 0.927, 0.3503], ["O", 0.444, 0.7927, 0.2252], ["Si", 0.8741, 0.5516, 0.3092], ["Ga", 0.0598, 0.1689, 0.5834], ["Ga", 0.0043, 0.9269, 0.8505], ["O", 0.9792, 0.6316, 0.2656], ["O", 0.8229, 0.0297, 0.7338], ["Si", 0.2303, 0.9016, 0.6462], ["Ga", 0.6138, 0.1078, 0.519], ["Ga", 0.9148, 0.4523, 0.4475], ["O", 0.1972, 0.7843, 0.3571], ["O", 0.6676, 0.2798, 0.8953], ["O", 0.2836, 0.0132, 0.311], ["O", 0.6648, 0.1322, 0.3455], ["O", 0.4834, 0.7735, 0.6048], ["Si", 0.5009, 0.6635, 0.6337], ["Si", 0.2938, 0.5147, 0.7073], ["O", 0.45, 0.4937, 0.4657], ["O", 0.9241, 0.8036, 0.9004], ["O", 0.9104, 0.923, 0.4789], ["Ga", 0.7493, 0.0499, 0.5869], ["Si", 0.5677, 0.1341, 0.8717], ["O", 0.8184, 0.5309, 0.463], ["O", 0.6768, 0.7825, 0.7692], ["Si", 0.5572, 0.1698, 0.7579], ["O", 0.3438, 0.0431, 0.3915], ["O", 0.6384, 0.3372, 0.7477], ["Ga", 0.4426, 0.7598, 0.342], ["Si", 0.4983, 0.6506, 0.469], ["O", 0.5719, 0.0352, 0.5787], ["O", 0.9027, 0.954, 0.8104], ["O", 0.7343, 0.5537, 0.3029], ["Ga", 0.5619, 0.3293, 0.5843], ["Ga", 0.561, 0.4215, 0.7842], ["O", 0.5811, 0.7188, 0.4201], ["O", 0.3726, 0.6791, 0.4664], ["Ga", 0.9675, 0.8913, 0.4193], ["O", 0.8218, 0.8072, 0.3809], ["O", 0.6216, 0.0272, 0.8769], ["Ga", 0.4986, 0.9244, 0.6307], ["O", 0.6159, 0.4801, 0.5392], ["O", 0.2538, 0.9365, 0.5894], ["Si", 0.3388, 0.3003, 0.2687], ["Si", 0.6929, 0.8228, 0.3839], ["O", 0.8427, 0.3958, 0.3136], ["O", 0.416, 0.0553, 0.8961], ["O", 0.3102, 0.588, 0.3583], ["Ga", 0.2408, 0.1139, 0.3638], ["O", 0.8977, 0.5785, 0.7056], ["O", 0.1514, 0.3478, 0.8072], ["O", 0.3488, 0.9693, 0.2261], ["Si", 0.8317, 0.9065, 0.7588], ["O", 0.0208, 0.7513, 0.8303], ["O", 0.64, 0.1051, 0.7344], ["Ga", 0.9336, 0.9017, 0.5446], ["O", 0.0922, 0.9116, 0.2425], ["O", 0.1404, 0.8412, 0.7508], ["O", 0.5071, 0.4792, 0.3584], ["O", 0.8866, 0.0069, 0.5806], ["O", 0.5729, 0.6026, 0.6008], ["O", 0.1187, 0.2832, 0.5333], ["O", 0.8566, 0.2296, 0.5893], ["O", 0.6182, 0.8164, 0.3341], ["O", 0.9301, 0.5632, 0.8999], ["O", 0.0677, 0.2584, 0.6367], ["O", 0.2734, 0.2501, 0.3219], ["O", 0.9775, 0.1857, 0.453], ["O", 0.1159, 0.0426, 0.56], ["O", 0.1812, 0.0283, 0.8654], ["Si", 0.588, 0.4356, 0.3216], ["O", 0.3632, 0.9057, 0.667], ["O", 0.0885, 0.3246, 0.356], ["Si", 0.1545, 0.768, 0.7998], ["Ga", 0.6636, 0.4076, 0.4884], ["Si", 0.7371, 0.2945, 0.3545], ["H", 0.052, 0.816, 0.2499], ["H", 0.6472, 0.083, 0.2807], ["H", 0.5069, 0.7952, 0.2015], ["H", 0.9683, 0.5847, 0.2358], ["H", 0.7101, 0.0549, 0.8644], ["H", 0.2063, 0.5387, 0.8973], ["H", 0.6884, 0.5562, 0.8537], ["H", 0.0597, 0.5196, 0.9003]]}, "definitions": "The barrier for holes is the channel's valence edge less the insulator's, and that for electrons is the insulator's conduction edge less the channel's. By our own rule, the glass's valence edge passes over one filled level for every 20 anions, which in oxides usually puts it 0.2 to 0.7 eV under the highest, and with nitrogen can put it further. Its conduction edge passes over up to as many empty levels that are spread over fewer than ten atoms.", "run_times": ["r²SCAN and HSE06 on the channel in our DFT code, 2 runs (3 to 12 atoms): 24 to 45 s each on 16 vCPUs (AMD EPYC, Intel Xeon).", "melt, quench and vibrations of the glass with PET-MAD, 6 runs (121 atoms): 2,472 to 2,570 s each on 4 vCPUs (AMD EPYC).", "r²SCAN relaxation of the glass in our DFT code, 6 runs (121 atoms): 271 to 536 s each on 16 vCPUs (AMD EPYC, Intel Xeon).", "levels of the glass in our DFT code, once with HSE06 and twice with dielectric-dependent PBE0, 6 runs (121 atoms): 306 to 722 s each on 16 vCPUs (AMD EPYC).", "melt and quench of the film with PET-MAD, 16 runs (155 atoms): 1,133 to 2,859 s each on 4 vCPUs (AMD EPYC, Intel Xeon).", "relaxation of the sheet on the film with PET-MAD and D3, 16 runs (191 atoms): 289 to 915 s each on 4 vCPUs (AMD EPYC, Intel Xeon).", "r²SCAN+rVV10 relaxation of the stack in our DFT code, 16 runs (191 atoms): 80 to 355 s each on 16 vCPUs (AMD EPYC, Intel Xeon)."]}